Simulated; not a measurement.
{"formula": "Nb2Ni3Al", "space_group": "P6_3/mmc", "property": "optical response and colour of a metal", "method": {"name": "r²SCAN", "program": "dft", "known_error": "In our tests on 21 metals, its reflectance near 633 nm missed the measured one by 4 percentage points in the median, but by 19 to 28 in copper, TiN and AuAl₂, and in an earlier test by 38 in VN."}, "notes": ["The spectrum is that of independent particles, without local fields or spin–orbit coupling. The free electrons' damping isn't calculated, but taken as 0.1 eV. The transitions between bands are smeared by 0.1 eV, and their lifetimes, which would smooth peaks and dips, are left out.", "A reflectance is a flat surface's at normal incidence, and the colour is that of its mirror reflection in daylight. They and ε are means over polarisations. The film is free-standing and has that mean ε, and the sunlight is AM1.5G. The sphere is far smaller than the wavelength, and a value for a range is a mean over photon energy.", "These are the figures of the magnetic order that is given, and can change much with that order. The plasma energy and colour can be far off if the moments are false.", "The lowest plasmon is taken as the first energy at which ε₁ rises through zero with an ε₂ under 2, or under 5 if that zero is sharp. The strongest peak of energy loss can lie far higher. Over 8 eV ε₁ often grazes zero, so the plasmon can be many eV wide, and another zero could have counted. Its energy hasn't been tested against measurement.", "The remaining notes are on the crystal's structure and ground state.", "r²SCAN can give a metal moments that are too large, or that the real one lacks, and can choose the wrong order."], "structure": {"cell": {"a": 4.891, "c": 7.734}, "sites": [["Nb", "4f", "1/3", "2/3", 0.0658], ["Ni", "6h", 0.8289, 0.6578, 0.25], ["Al", "2a", 0, 0, 0]], "relaxed_in": "r²SCAN", "starting_structure": "a calculated one from the Alexandria database"}, "values": {"unscreened_plasma_energy_of_free_electrons_eV": 3.38, "least_unscreened_plasma_energy_over_polarisations_eV": 3.25, "polarisation_of_plasmon_and_onset": "along c", "lowest_plasmon_eV": 18.76, "interband_onset_eV": null, "reflectance_percent": {"450 nm": 58, "550 nm": 60, "633 nm": 61, "650 nm": 61}, "permittivity_at_633_nm": {"ε1": -0.88, "ε2": 30}, "interband_ε2": {"0.5 eV": 73, "0.75 eV": 69, "1 eV": 46, "1.25 eV": 37, "1.5 eV": 30, "2 eV": 30, "3 eV": 17, "5 eV": 7.5}, "plasmonic_quality_−ε1/ε2_at_633_nm": 0.03, "colour_CIELAB": {"L*": 82, "a*": 0, "b*": 2, "C*": 2}, "sunlight_absorbed_by_an_opaque_piece_percent": 38, "daylight_through_a_10_nm_film_percent": 16, "width_of_hyperbolic_range_eV": 0.0, "absorption_of_a_small_sphere_in_water_um2_per_um3": {"400 to 700 nm": 12, "700 to 1350 nm": 4.1}, "mean_interband_ε2_from_800_to_2500_nm": 50}, "ground_state": {"method": "r²SCAN", "program": "dft", "energy_above_hull_meV_per_atom": 17, "magnetic_order": "ferromagnetic"}, "notes_on_the_results": {"notes": ["The free electrons' plasma energy is 3.38 eV (3.2 across c and 3.6 along c). The plasmon is given for light polarised along c, where the crystal conducts best. That polarisation's ε₁ first rises through zero at 1.44 eV, but with an ε₂ of 25 that is too damped to count as a plasmon. The lowest zero that is sharp, or has little loss, is the plasmon at 18.76 eV.", "For light polarised along c, the ε₂ of the transitions between bands is already over 1 at 0.3 eV, the lowest energy that is looked at, so no onset is given. A clear window, in which it stays under 1 just above the plasmon, is looked for only where the plasmon lies under 5 eV.", "At 633 nm, by axis, ε is −4.4 + 31i across c and 6.2 + 28i along c. Depending on the polarisation, it reflects 63% across c and 56% along c, a contrast of 7 points.", "The absorption of a small sphere of it in water has no strong, clear peak between 0.5 and 5 eV, but rises to 71 μm² per μm³ by 5 eV. The sphere's plasmon needs ε₁ near −3.5 and a small ε₂.", "From 1.69 eV to 2.31 eV, ε₁ is negative for one polarisation and positive for another, and that is the widest of several such stretches. But to count as hyperbolic it has to be larger in size than ε₂ in both, and no such range is 0.05 eV wide. Within that stretch it comes nearest at 2.03 eV, where ε is −5.9 + 29i across c and 5.7 + 29i along c."]}, "run_times": {"this_property": ["r²SCAN single point with independent-particle optics (12 atoms, 700 k-points, 189 bands, k·p interpolation between the k-points, spin-polarised): 66 s on 16 vCPUs (AMD EPYC)."]}}